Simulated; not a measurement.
{"formula": "Ti", "space_group": "P6_3/mmc", "property": "sound speeds, the Debye temperature, and rough estimates of the thermal conductivity", "method": {"name": "Christoffel's equation for sound, starting from the crystal as relaxed in SCAN", "program": "VASP 6.6.1", "run_in": "SCAN", "by_quantity": ["Debye temperature, longitudinal speed of sound, transverse speed of sound: SCAN, from the elastic constants"], "in_general": "The elastic constants, from strained cells in the ground state's own method, give the speeds and the Debye temperature. Cahill's model gives the conductivity of a glass, and Slack's formula a rough one for the crystal, with no scattering calculated and the anharmonicity guessed from Poisson's ratio. In our test on 51 measured crystals, with r²SCAN's elastic constants, Slack's was typically off by a factor of 2.6, either way. The ground state's own program gives the stresses. Our own scripts fit the elastic constants to them, and apply the published formulas."}, "values": {"longitudinal_sound_speed_of_a_polycrystal_in_km/s": 6.41, "shear_sound_speed_of_a_polycrystal_in_km/s": 3.41, "Debye_mean_of_the_sound_speeds_in_km/s": 3.81, "highest_sound_speed_in_any_direction_in_km/s": 6.49, "lowest_sound_speed_in_any_direction_in_km/s": 3.28, "acoustic_impedance_of_a_polycrystal_in_MRayl": 29.6, "Debye_temperature_from_the_elastic_constants_in_K": 439, "least_lattice_thermal_conductivity_at_300_K_by_Cahill's_model_in_W/(m_K)": 0.95, "lattice_thermal_conductivity_at_300_K_by_Slack's_formula_in_W/(m_K)": null}, "structure": {"cell": {"a": 2.928, "c": 4.626}, "sites": [["Ti", "2c", "1/3", "2/3", 0.25]], "relaxed_in": "SCAN", "starting_structure": "a measured one from the Crystallography Open Database"}, "notes_on_the_results": {"notes": ["Sound, from the elastic constants by VASP's SCAN: in a polycrystal 6.41 km/s lengthwise and 3.41 in shear, from a bulk modulus of 118 GPa, a shear modulus of 53.7 GPa and a density of 4.63 g/cm³. Its acoustic impedance is 29.6 MRayl.", "The three waves' speeds in km/s are 6.49, 3.47 and 3.28 along a; 6.45, 3.28 and 3.28 along c. Over all directions they range from 3.28 to 6.49.", "Debye temperature: 439 K, from a mean speed of 3.81 km/s, which is over the single crystal's directions and weights the slowest waves most.", "Cahill's model gives 0.95 W/(m K) at 300 K for the conductivity that its lattice would have as a glass, which is roughly the least that it could have.", "In SCAN it is a metal, whose electrons carry and scatter heat, so Slack's estimate is left out."]}, "run_times": {"this_calculation": ["The learned potential PET-OMat, finite-difference Hessian to precondition DFT's relaxation, 4 runs (2 atoms): 1 to 16 s each on 4 vCPUs (AMD EPYC), summing to 32 s.", "VASP, SCAN relaxation in a fixed cell for the elastic constants, 2 runs (2 atoms, 14,112 k-points, 1 step): 63 to 77 s each on 16 vCPUs (AMD EPYC).", "VASP, SCAN relaxation in a fixed cell for the elastic constants, 2 runs (2 atoms, 14,112 k-points): 17 min (4 steps) and 19 min (6 steps) on 32 vCPUs (Intel Xeon).", "Together these used 20 vCPU-hours."]}}